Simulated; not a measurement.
{"formula": "AgHf2TeO8", "space_group": "Cmmm", "property": "infrared spectrum", "method": {"name": "r²SCAN, from the harmonic vibrations at Γ and the Born charges, with those charges from Berry phases, and with the electronic permittivity in HSE06", "program": "dft", "known_error": "In our tests of r²SCAN on 200 measured infrared and Raman lines of 41 crystals, half of the frequencies were within 1.6% and nine in ten within 7%, soft ones worst, but no intensity was compared with a measurement; none of those tests was on a magnet."}, "notes": ["In our tests HSE06's electronic permittivity was 5% below the measured one in MnO, and 7 to 25% below PBEsol+U's in four oxides.", "By symmetry, the optical modes are 5Ag + 3B1g + 4B2g + 3B3g, seen in Raman spectra alone; 6B1u + 6B2u + 5B3u, seen in infrared spectra alone; and Au, seen in neither.", "Only a few kinds of bond are examined in naming a mode's motion, so it may also stretch others.", "The magnetic order has less symmetry than the atoms, and the modes are averaged over its domains, so any splitting that it causes is left out.", "The lines are at their harmonic, transverse frequencies. Stability away from Γ wasn't calculated. Intensities are areas, averaged over directions and for a mole of the formula as it's written. A relative one has the largest as 100, and is null where symmetry forbids the line. Brackets give the direction of the field that is absorbed. Only the main shares of the kinetic energy are given.", "The values leave out spin–orbit coupling.", "The remaining notes are on the crystal's structure and ground state.", "r²SCAN can choose the wrong magnetic order, or give one to a crystal that really has none."], "caution": "Some of these results are doubtful; see the notes after them.", "values": {"infrared_active_lines": 17, "strongest_line_cm-1": 509, "its_intensity_km_per_mol": 2774, "total_intensity_km_per_mol": 12709, "highest_polar_longitudinal_frequency_cm-1": 810, "lines": [{"frequency_cm-1": 83, "symmetry": "B2g", "relative_intensity": null, "raman_active": true, "kinetic_energy": "Hf 97%"}, {"frequency_cm-1": 93, "symmetry": "B2u (∥ b)", "relative_intensity": 0, "raman_active": false, "kinetic_energy": "Ag 81%"}, {"frequency_cm-1": 112, "symmetry": "B1g", "relative_intensity": null, "raman_active": true, "kinetic_energy": "O 100%"}, {"frequency_cm-1": 129, "symmetry": "B1u (∥ c)", "relative_intensity": 5, "raman_active": false, "kinetic_energy": "Hf 44%, Ag 32%, Te 16%"}, {"frequency_cm-1": 133, "symmetry": "B3g", "relative_intensity": null, "raman_active": true, "kinetic_energy": "Hf 77%, O 23%"}, {"frequency_cm-1": 158, "symmetry": "B3u (∥ a)", "relative_intensity": 11, "raman_active": false, "kinetic_energy": "O 42%, Te 24%, Ag 23%"}, {"frequency_cm-1": 196, "symmetry": "B3g", "relative_intensity": null, "raman_active": true, "kinetic_energy": "O 78%, Hf 22%"}, {"frequency_cm-1": 203, "symmetry": "B3u (∥ a)", "relative_intensity": 10, "raman_active": false, "kinetic_energy": "Ag 55%, Hf 32%"}, {"frequency_cm-1": 229, "symmetry": "Ag", "relative_intensity": null, "raman_active": true, "kinetic_energy": "Hf 98%"}, {"frequency_cm-1": 233, "symmetry": "B1u (∥ c)", "relative_intensity": 10, "raman_active": false, "kinetic_energy": "Ag 52%, Te 31%, O 15%"}, {"frequency_cm-1": 238, "symmetry": "B1g", "relative_intensity": null, "raman_active": true, "kinetic_energy": "O 100%"}, {"frequency_cm-1": 242, "symmetry": "B2u (∥ b)", "relative_intensity": 46, "raman_active": false, "kinetic_energy": "O 47%, Hf 40%"}, {"frequency_cm-1": 250, "symmetry": "B2g", "relative_intensity": null, "raman_active": true, "kinetic_energy": "O 99%"}, {"frequency_cm-1": 258, "symmetry": "B2u (∥ b)", "relative_intensity": 5, "raman_active": false, "kinetic_energy": "O 83%"}, {"frequency_cm-1": 290, "symmetry": "Au", "relative_intensity": null, "raman_active": false, "kinetic_energy": "O 100%"}, {"frequency_cm-1": 312, "symmetry": "B2u (∥ b)", "relative_intensity": 13, "raman_active": false, "kinetic_energy": "O 58%, Te 35%"}, {"frequency_cm-1": 318, "symmetry": "B3u (∥ a)", "relative_intensity": 25, "raman_active": false, "kinetic_energy": "Te 53%, O 39%"}, {"frequency_cm-1": 393, "symmetry": "B1u (∥ c)", "relative_intensity": 84, "raman_active": false, "kinetic_energy": "O 83%"}, {"frequency_cm-1": 412, "symmetry": "B2g", "relative_intensity": null, "raman_active": true, "kinetic_energy": "O 99%"}, {"frequency_cm-1": 427, "symmetry": "B1g", "relative_intensity": null, "raman_active": true, "kinetic_energy": "O 100%"}, {"frequency_cm-1": 427, "symmetry": "B2u (∥ b)", "relative_intensity": 14, "raman_active": false, "kinetic_energy": "O 99%"}, {"frequency_cm-1": 460, "symmetry": "B1u (∥ c)", "relative_intensity": 20, "raman_active": false, "kinetic_energy": "O 83%, Te 17%"}, {"frequency_cm-1": 474, "symmetry": "B2g", "relative_intensity": null, "raman_active": true, "kinetic_energy": "O 99%"}, {"frequency_cm-1": 490, "symmetry": "Ag", "relative_intensity": null, "raman_active": true, "kinetic_energy": "O 100%"}, {"frequency_cm-1": 509, "symmetry": "B3u (∥ a)", "relative_intensity": 100, "raman_active": false, "kinetic_energy": "O 93%"}, {"frequency_cm-1": 585, "symmetry": "B3g", "relative_intensity": null, "raman_active": true, "kinetic_energy": "O 100%", "motion": "stretches Te–O"}, {"frequency_cm-1": 599, "symmetry": "B1u (∥ c)", "relative_intensity": 8, "raman_active": false, "kinetic_energy": "O 98%"}, {"frequency_cm-1": 611, "symmetry": "B3u (∥ a)", "relative_intensity": 20, "raman_active": false, "kinetic_energy": "O 95%", "motion": "stretches Te–O"}, {"frequency_cm-1": 613, "symmetry": "Ag", "relative_intensity": null, "raman_active": true, "kinetic_energy": "O 100%", "motion": "stretches Te–O"}, {"frequency_cm-1": 638, "symmetry": "B2u (∥ b)", "relative_intensity": 75, "raman_active": false, "kinetic_energy": "O 92%", "motion": "stretches Te–O"}, {"frequency_cm-1": 691, "symmetry": "Ag", "relative_intensity": null, "raman_active": true, "kinetic_energy": "O 98%"}, {"frequency_cm-1": 762, "symmetry": "B1u (∥ c)", "relative_intensity": 11, "raman_active": false, "kinetic_energy": "O 95%", "motion": "stretches Te–O"}, {"frequency_cm-1": 810, "symmetry": "Ag", "relative_intensity": null, "raman_active": true, "kinetic_energy": "O 100%", "motion": "stretches Te–O"}]}, "structure": {"cell": {"a": 6.658, "b": 6.714, "c": 6.624}, "sites": [["Ag", "2a", 0, 0, 0], ["Hf", "4l", 0, 0.5, 0.2456], ["Te", "2d", 0, 0, 0.5], ["O", "4g", 0.3137, 0, 0], ["O", "4h", 0.292, 0, 0.5], ["O", "8n", 0, 0.1966, 0.2912]], "relaxed_in": "r²SCAN", "starting_structure": "a calculated one from the Alexandria database"}, "ground_state": {"method": "r²SCAN", "program": "dft", "energy_above_hull_meV_per_atom": 36, "magnetic_order": "antiferromagnetic"}, "notes_on_the_results": {"notes": ["The second strongest line, at 393 cm⁻¹, is 84% as strong as the strongest, so a small error could make them change places.", "The Born charges, as means over directions and each element's atoms, are 2.46 for Ag, 5.72 for Hf, 5.84 for Te and −2.47 for O. A line's dipole needn't follow from the mean Born charges, since their principal values run from 1.78 to 3.45 for Ag and from −4.11 to −1.04 for O.", "The remaining notes are on the crystal's structure and ground state.", "Without a U, the gap in r²SCAN of a compound with moments on an open d shell can be several times too narrow."]}, "run_times": {"this_property": ["r²SCAN finite-difference Γ-point phonons with their ground state (24 atoms, 120 k-points, spin-polarised): 37 min on 16 vCPUs (Intel Xeon).", "r²SCAN single point with Berry-phase polarisation, 22 runs (24 atoms, 200 k-points, spin-polarised): 49 s to 3.1 min each on 16 vCPUs, summing to 41 min.", "HSE06 single point (24 atoms, 30 k-points, spin-polarised): 60 s on 16 vCPUs (AMD EPYC).", "HSE06 DFPT permittivity and Born charges with their ground state (24 atoms, 30 k-points, further k-points of its own for the field's response, spin-polarised): 39 min on 32 vCPUs (Intel Xeon).", "Together these used 42 vCPU-hours."]}}